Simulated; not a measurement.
{"formula": "NbSeBr3", "space_group": "P2/c", "property": "Seebeck coefficient against doping and temperature", "of": {"carriers": "electrons"}, "method": {"name": "Boltzmann equation at a constant relaxation time, on r²SCAN's bands with spin–orbit coupling and without rVV10", "program": "The DFT code and BoltzTraP2 26.3.1", "known_error": "In our tests on 18 doped crystals with gaps under 1 eV in r²SCAN, it missed 76 measured coefficients by 24 μV/K in the median, and nine in ten by under 100. Our checks add no k-points between the lines that a note describes, so a value can occasionally be off by several times what they show, above all where many bands cross near an edge, as in a supercell."}, "notes": ["Each mass is that of one parabolic band with as many electrons and the same conductivity or Seebeck coefficient. Those are of the electrons alone, and count the undoped crystal's own among them.", "The values without an axis are for grains of all orientations side by side. In so low a symmetry the axes are the conductivity's principal ones, which are found anew at each doping and temperature.", "While one sign of carrier conducts, the coefficient depends on how the relaxation time changes with energy, and not on its length. The second set of values has scattering in proportion to the density of states, which in doped crystals missed measurements by more, nearly always falling short, and sometimes had the wrong sign.", "The highest power factor is sought among the dopings of 10¹⁷ to 10²¹ per cm³ that give the coefficient the carriers' own sign, and leave the Fermi level within 0.5 eV of the gap.", "Doping only moves the Fermi level in the static crystal's bands, which is crude at 10²¹ per cm³. Phonon drag and polarons are left out, and whether the crystal can be so doped or so heated isn't calculated."], "caution": "Some of these results are doubtful; see the notes after them.", "structure": {"cell": {"a": 6.604, "b": 6.921, "c": 12.538, "beta": 99.07}, "sites": [["Nb", "4g", 0.0709, 0.142, 0.15], ["Se", "4g", 0.1637, 0.4143, 0.2996], ["Br", "4g", 0.1566, 0.1877, 0.5439], ["Br", "4g", 0.2556, 0.0639, 0.8074], ["Br", "4g", 0.3648, 0.2962, 0.0736]], "relaxed_in": "r²SCAN+rVV10", "starting_structure": "a calculated one from the Materials Project"}, "values": {"net_doping_per_cm3": [1e+18, 1e+19, 1e+20, 1e+21], "seebeck_coefficient_microvolt_per_K": {"300 K": [-594, -397, -212, -70], "600 K": [-688, -491, -296, -113], "900 K": [-328, -516, -338, -145]}, "seebeck_coefficient_with_scattering_by_density_of_states_microvolt_per_K": {"300 K": [-518, -321, -135, -19], "600 K": [-618, -421, -227, -59], "900 K": [-282, -459, -281, -95]}, "seebeck_coefficient_by_axis_microvolt_per_K": {"best conducting": {"300 K": [-603, -406, -221, -74], "600 K": [-692, -494, -298, -108], "900 K": [-488, -520, -331, -133]}, "second": {"300 K": [-570, -373, -186, -51], "600 K": [-687, -494, -301, -154], "900 K": [84, -506, -379, -206]}, "third": {"300 K": [-565, -368, -178, -40], "600 K": [-658, -462, -267, -98], "900 K": [-198, -495, -327, -147]}}, "conductivity_over_relaxation_time_1e18_per_ohm_m_s": {"300 K": [0.015, 0.15, 1.4, 9.3], "600 K": [0.0098, 0.098, 0.94, 7.0], "900 K": [0.018, 0.071, 0.67, 5.4]}, "conductivity_over_relaxation_time_by_axis_1e18_per_ohm_m_s": {"best conducting": {"300 K": [0.033, 0.33, 3.2, 23], "600 K": [0.023, 0.23, 2.2, 17], "900 K": [0.037, 0.16, 1.6, 13]}, "second": {"300 K": [0.0064, 0.063, 0.56, 2.6], "600 K": [0.0036, 0.036, 0.34, 2.5], "900 K": [0.013, 0.03, 0.28, 2.4]}, "third": {"300 K": [0.0054, 0.053, 0.47, 2.0], "600 K": [0.0027, 0.027, 0.25, 1.5], "900 K": [0.0052, 0.018, 0.17, 1.2]}}, "undoped_seebeck_coefficient_microvolt_per_K": {"600 K": -166, "900 K": -151}, "undoped_seebeck_coefficient_with_scattering_by_density_of_states_microvolt_per_K": {"600 K": -140, "900 K": -117}, "undoped_seebeck_coefficient_by_axis_microvolt_per_K": {"best conducting": {"600 K": -507, "900 K": -378}, "second": {"600 K": 482, "900 K": 274}, "third": {"600 K": 17, "900 K": 1}}, "undoped_conductivity_over_relaxation_time_1e18_per_ohm_m_s": {"600 K": 0.00047, "900 K": 0.016}, "undoped_conductivity_over_relaxation_time_by_axis_1e18_per_ohm_m_s": {"best conducting": {"600 K": 0.00086, "900 K": 0.03}, "second": {"600 K": 0.00041, "900 K": 0.014}, "third": {"600 K": 0.00015, "900 K": 0.0049}}, "undoped_carriers_of_each_sign_per_cm3": {"600 K": 2.8e+16, "900 K": 1.4e+18}, "fermi_level_above_the_conduction_band_bottom_eV": {"300 K": [-0.11, -0.05, 0.01, 0.12], "600 K": [-0.3, -0.18, -0.06, 0.09], "900 K": [-0.46, -0.33, -0.15, 0.05]}, "conductivity_mass_in_electron_masses": {"300 K": [1.9, 1.9, 2.0, 3.0], "600 K": [2.9, 2.9, 3.0, 4.0], "900 K": [4.1, 4.1, 4.2, 5.2]}, "seebeck_mass_in_electron_masses": {"300 K": [2.2, 2.2, 2.3, 2.4], "600 K": [2.3, 2.3, 2.3, 2.1], "900 K": [2.1, 2.1, 2.1, 1.9]}, "highest_power_factor_over_relaxation_time_1e10_W_per_m_K2_s": {"300 K": 7.1, "600 K": 11, "900 K": 12}, "doping_at_that_power_factor_per_cm3": {"300 K": 3e+20, "600 K": 4e+20, "900 K": 6e+20}, "seebeck_coefficient_at_that_power_factor_microvolt_per_K": {"300 K": -144, "600 K": -180, "900 K": -192}, "gap_of_these_bands_eV": 0.97}, "ground_state": {"method": "r²SCAN+rVV10", "program": "dft", "energy_above_hull_meV_per_atom": 0, "magnetic_order": "none"}, "notes_on_the_results": {"notes": ["The undoped crystal's own electrons and holes change the coefficient by 10 μV/K or more up to 10¹⁹ per cm³ at 900 K, and the second set's often at heavier doping and lower temperature too. Those values hang on the gap, and on giving electrons and holes the same relaxation time. r²SCAN usually makes a gap too narrow. HSE06 gives these bands a gap of 1.68 eV.", "The bands have a gap of 0.97 eV, against a gap of 0.97 eV without spin–orbit coupling.", "The sums count the calculated bands' states within 1.2 eV of the band edges, with BoltzTraP2's limit on the Fermi function's argument (fd._FD_XMAX) set to 60. For the second set, our script finds the mean squared velocity at each energy in bins of 0.005 meV, on up to eight randomly shifted k-meshes.", "BoltzTraP2 interpolated the bands from 1,254 k-points that symmetry leaves distinct, and misses further points near the edges by about 1 meV. The crystal's lattice planes lie up to 12.4 Å apart, so each k-point near a band edge was put on a line of 16 across the zone, at right angles to those planes. As a check, the sums were repeated with lines of half as many, and with a Fourier series that is smoother from one line to the next, each time with other random shifts. That changes the given tables of Seebeck coefficients and conductivities by 4% or less, with a coefficient's size taken as at least 86 μV/K and at most 500.", "The undoped values hang on the gap, and the coefficient above all on the assumption that electrons and holes have the same relaxation time. At 600 K they hold only for a perfect crystal, since a real one's defects can outnumber so few carriers. At 300 K so few carriers cross the gap that they aren't given.", "The remaining notes are on the crystal's structure and ground state.", "At its size, the gap in r²SCAN+rVV10 is typically 20 to 40% too narrow, by our tests, and can be under half the real one."]}, "run_times": {"this_property": ["r²SCAN single point, 2 runs (20 atoms): 13 s (24 k-points) and 33 s (72 k-points) on 4 vCPUs.", "r²SCAN single point with band energies, 3 runs (20 atoms, 24 k-points): from 16 s (bands at 20 k-points) to 37 s (bands at 56 k-points) on 4 vCPUs, summing to 74 s.", "r²SCAN+SOC single point with band energies, 2 runs (20 atoms, 24 k-points): 20 s (bands at 26 k-points) and 72 s (bands at 141 k-points) on 16 vCPUs (AMD EPYC).", "r²SCAN+SOC single point with band energies, 6 runs (20 atoms, 24 k-points): from 2.5 min to 6.3 min (both of those: bands at 189 k-points) on 16 vCPUs (Intel Xeon), summing to 28 min.", "BoltzTraP2, band interpolation and Boltzmann transport, 3 runs (20 atoms, 12 bands): from 12 s (630 irreducible k-points) to 22 s (1,254 irreducible k-points) on 4 vCPUs (Intel Xeon), summing to 55 s.", "Together these used 8.1 vCPU-hours."]}}